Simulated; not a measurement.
{"formula": "PbVO3Cl", "space_group": "Pnma", "property": "an insulator's quasiparticle gap, as photoemission measures it", "method": {"name": "G₀W₀, starting from the crystal as relaxed in r²SCAN+rVV10", "program": "dft", "settings": {"start": "HSE06"}, "as_run": ["G₀W₀ from HSE06, by the DFT code, on the structure that r²SCAN+rVV10 relaxed in the DFT code, with the screening's full dependence on frequency and without spin–orbit coupling or phonons."], "by_quantity": ["band gap, least direct gap: G₀W₀ from HSE06"], "in_general": "One step of many-body perturbation theory corrects a starting functional's band edges for screened exchange and correlation. Excitons, phonons and spin–orbit coupling, which usually lower absorption edges, are left out. Started from r²SCAN it averaged 0.1 eV above 24 simple solids' measured gaps, and started from HSE06 0.3, scattering by 0.2. Those tests extrapolated the basis, where this calculation takes the DFT code's correction for it, and their errors needn't hold where compact d or f levels form a band edge. The DFT code calculates the quasiparticle levels. Our own scripts extrapolate them in k-points, apply the DFT code's correction for the incomplete basis, interpolate the corrections onto the crystal's denser bands, and for heavy atoms may estimate spin–orbit coupling from its effect in r²SCAN."}, "notes": ["G₀W₀ from HSE06, by the DFT code, on the structure that r²SCAN+rVV10 relaxed in the DFT code, with the screening's full dependence on frequency and without spin–orbit coupling or phonons."], "caution": "Some of these results are doubtful; see the notes after them.", "values": {"band_gap_by_G₀W₀_from_HSE06_in_eV": 3.78, "least_direct_gap_by_G₀W₀_from_HSE06_in_eV": 3.91, "excess_of_the_least_direct_gap_over_the_band_gap_by_G₀W₀_from_HSE06_in_eV": 0.13}, "structure": {"cell": {"a": 10.026, "b": 5.247, "c": 7.093}, "sites": [["Pb", "4c", 0.1743, 0.25, 0.1051], ["V", "4c", 0.0287, 0.25, 0.5684], ["O", "4c", 0.1404, 0.25, 0.7313], ["O", "8d", 0.0894, 0.0061, 0.3875], ["Cl", "4c", 0.3951, 0.25, 0.4461]], "relaxed_in": "r²SCAN+rVV10", "starting_structure": "a measured one from the Crystallography Open Database"}, "notes_on_the_results": {"notes": ["Band gap by G₀W₀: 3.78 eV, indirect, from the zone-boundary point k = (0, 0.5, 0.5) to the zone-boundary point k = (0.5, 0, 0.5). The least direct gap is 3.91 eV, at Γ. In r²SCAN+rVV10 the valence-band top is at a point near k = (0.13, 0, 0), where G₀W₀'s band is too near its own top to tell which is higher. Here k is in the reciprocal axes of the conventional cell.", "In HSE06, G₀W₀'s two edge states lie 3.23 eV apart. That is 0.05 eV more than HSE06's gap, so they aren't both HSE06's own band edges. With bare exact exchange in place of HSE06's exchange and correlation they would lie 12.4 eV apart, so screening takes back 8.7 eV. The quasiparticles' weights Z are 0.79 at the top and 0.76 at the bottom.", "Convergence: 16 k-points, with the screening and the empty bands cut off at 100 eV, give an unconverged 4.09 eV between the final edge states. Extrapolating the mesh, from 8 and 16 points, changes that by −0.01 eV. The DFT code's own correction for the incomplete basis, taken from two further runs on that finer mesh, one without it and one with it and with the program's own choice of bands and screening cutoff, changes those states' separation by −0.30 eV. The numerical error is about ±0.25 eV, mostly from the basis. That error's share from the basis isn't measured for this crystal, but is taken as 40% of the correction, and at least 0.25 eV.", "The compact d levels of V converge very slowly with the basis in GW, so where they form a band edge, the gap rests on the DFT code's correction for that basis, and may be off by a few tenths of an eV. But its accuracy isn't established for V, where the error may be larger. Spin–orbit coupling narrows r²SCAN's gap by 0.02 eV."], "on_the_method": {"caveats": ["The compact d levels of V converge very slowly with the basis in GW, so where they form a band edge, the gap rests on the DFT code's correction for that basis, and may be off by a few tenths of an eV. But its accuracy isn't established for V, where the error may be larger.", "The numerical error is about ±0.25 eV, mostly from the basis. That error's share from the basis isn't measured for this crystal, but is taken as 40% of the correction, and at least 0.25 eV."], "uncertainty_of_the_calculation": {"band gap": "0.25 eV"}}}, "run_times": {"this_calculation": ["G₀W₀@HSE06 quasiparticle energies with their ground state, 2 runs (24 atoms, 951 bands, 100 eV screening cutoff): 54 s (8 k-points) and 76 s (16 k-points) on 16 vCPUs.", "G₀W₀@HSE06 quasiparticle energies without the basis correction, with their ground state (24 atoms, 16 k-points, 951 bands, 100 eV screening cutoff): 2.4 min on 16 vCPUs (Intel Xeon).", "G₀W₀@HSE06 quasiparticle energies with the basis correction, with their ground state (24 atoms, 16 k-points, 619 bands, 101 eV screening cutoff): 2.1 min on 16 vCPUs (Intel Xeon).", "r²SCAN+rVV10 single point with band energies (24 atoms, 36 k-points, bands at 2 k-points): 11 s on 4 vCPUs (AMD EPYC).", "r²SCAN single point (24 atoms, 36 k-points): 14 s on 4 vCPUs (AMD EPYC).", "r²SCAN single point (24 atoms, 108 k-points): 11 s on 16 vCPUs (AMD EPYC).", "r²SCAN single point with band energies, 2 runs (24 atoms, 36 k-points): 13 s (bands at 46 k-points) and 15 s (bands at 64 k-points) on 16 vCPUs (AMD EPYC).", "r²SCAN single point with band energies, 2 runs (24 atoms, 36 k-points): 12 s (bands at 2 k-points) and 22 s (bands at 16 k-points) on 4 vCPUs (AMD EPYC).", "r²SCAN+SOC single point with band energies (24 atoms, 36 k-points, with a search for the band edges over many further k-points): 30 s on 16 vCPUs (Intel Xeon).", "Together these used 2.1 vCPU-hours."]}}